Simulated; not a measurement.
{"material": "amorphous SiO₂/largely crystalline HfO₂ with an oxide layer of 75% B and 25% Lu", "family": "dipole layers between amorphous silica and largely crystalline hafnia", "design": {"dopant": "Lu", "codopant": "B", "share": 75}, "added_cations_1e14_per_cm2": {"B": 5.44, "Lu": 1.81}, "method": "Learned potentials made this structure. NEP89 quenched the two films, and PET-MAD relaxed them, and then, with every mass set to 25 u, melted the middle of the stack at 5000 K, held it at 3200 K for 4.5 ps, cooled it to 1400 K in 9 ps and then to 100 K, and relaxed it. r²SCAN at 500 eV (PAW, Γ point, dipole correction) then relaxed it for up to 12 steps, towards 0.12 eV/Å. Atoms tagged 0 stayed where the potentials put them, and those tagged 2 moved as one body. The undoped stacks' and crystalline oxides' values were calculated beforehand in the DFT code, with the same PAW files. A threshold shift is the vacuum step of a blank, which is the same stack with a layer of HfO₂, less this stack's.", "check_against_measurements": "This method missed its check: for six elements, differences between mean shifts were 0.32 V off, where 0.25 was allowed and predicting no change gives 0.44. That supports a large change's direction, and not its size. The other quantities are unchecked. No measured shift was compared for B. No measured shift was compared for Lu.", "limits": "There is no silicon channel, gate metal or fixed charge, and the layer was put at the interface by hand. The potentials have no explicit long-range electrostatics. PET-MAD's energies favour large dipoles more than r²SCAN's do, so it probably exaggerates differences between layers. The slab's free faces can set its gap. The melt's height is fixed by an assumed volume for each oxide, which the added thickness mostly repeats.", "note": "This is one small glass. Its step scatters from glass to glass by 0.6 to 1.2 V, depending on the layer, so only the mean of many is a prediction. A state's shares are as the DFT code divides it among the atoms, and another division would give other shares.", "zero_of_the_shifts": "The blank only adds HfO₂ to HfO₂, which should shift nothing, yet its vacuum step lies 0.26 ± 0.05 V from that of the stack with no layer, for an unknown cause. So the zero of these shifts is unsure by about that much, and those from the blank were mostly more negative than the measured ones. This layer's mean shift is negative from the blank and positive from the stack with no layer, so the calculation doesn't show which way it moves a threshold.", "threshold_shift_of_all_cells_V": {"mean": -0.133, "standard_error": 0.079, "cells": 128, "mean_from_the_stack_with_no_layer": 0.132}, "r2SCAN": {"vacuum_step_hafnia_less_silica_eV": 1.827, "slab_gap_eV": 2.013, "highest_filled_state_shares": {"Si": 0.0, "O": 0.96, "Hf": 0.04, "B": 0.0, "Lu": 0.0}, "lowest_empty_state_shares": {"Si": 0.38, "O": 0.62, "Hf": 0.0, "B": 0.0, "Lu": 0.0}, "threshold_shift_V": -3.622, "largest_force_left_eV_per_angstrom": 0.104, "dopants": {"B": {"effective_coordination_number": 2.93, "oxygen_bond_angstrom": 1.371, "share_of_its_oxygens_on_Si": 0.06, "share_of_its_oxygens_on_Hf": 0.82}, "Lu": {"effective_coordination_number": 5.46, "oxygen_bond_angstrom": 2.249, "share_of_its_oxygens_on_Si": 0.23, "share_of_its_oxygens_on_Hf": 0.77}}, "Si_O_Si_bridges": 44, "oxygens_on_one_Si": 7, "O_O_bonds": 0}, "structure_from_the_learned_potentials": {"cell_angstrom": [10.5, 10.5, 29.0], "elements": "Si O O Si O O Si O O O O O O O O O O O Si Si O Si O O O O Si Si O O Si O O Si Si O Si O Si Si O O O O Si Si O O O O O O O Si Si O O O Si Si Si O O Si O O O Si O O O Si O O O O Hf O O O O Hf O O O O Hf O O O O O O Hf O Hf O O Hf O O O O Hf Hf Hf Hf Hf O Hf Hf Hf Hf O Hf Hf Hf O Hf O O O O Hf O Hf O O O O O O O O O O Hf O O Hf O Hf O O O B O O B O B O B O Lu O B O O Lu O O B O", "tags": "00100110100011011001000010011011101100100111100001101101110010010111010111121121111211222212122221221222112121112122112211122111221212221122211211111111111111111111", "positions_angstrom": [[9.808, 4.388, 6.174], [6.827, 3.411, 7.968], [9.442, 7.109, 12.327], [0.954, 9.727, 6.622], [6.502, 7.398, 5.626], [4.792, 6.786, 10.178], [2.906, 4.441, 9.275], [2.878, 5.903, 8.53], [8.462, 7.706, 9.957], [0.759, 0.532, 5.636], [5.803, 4.938, 6.178], [9.678, 7.114, 7.63], [4.514, 5.328, 12.496], [4.353, 0.08, 11.521], [9.866, 4.404, 7.789], [2.936, 8.338, 9.268], [8.12, 1.246, 14.871], [4.779, 7.23, 7.463], [6.358, 0.833, 6.61], [8.424, 0.461, 11.243], [8.28, 4.0, 5.78], [10.03, 7.358, 6.066], [0.396, 3.266, 5.682], [7.738, 0.859, 7.508], [6.89, 3.838, 10.434], [0.888, 8.255, 5.94], [6.811, 3.658, 6.372], [9.544, 8.137, 11.113], [1.903, 9.878, 11.164], [4.859, 0.7, 7.326], [10.48, 3.441, 8.862], [2.765, 7.36, 11.703], [5.251, 2.284, 12.375], [3.263, 0.778, 7.76], [5.859, 3.253, 9.255], [2.811, 4.512, 10.843], [3.914, 7.117, 8.806], [10.159, 9.804, 7.644], [5.586, 1.151, 11.287], [6.037, 6.415, 6.821], [4.265, 3.652, 8.787], [9.506, 5.803, 14.543], [5.699, 1.722, 9.773], [1.543, 3.573, 8.873], [4.292, 6.746, 11.787], [0.844, 1.93, 6.487], [7.196, 6.24, 7.98], [6.655, 10.052, 5.629], [10.175, 5.834, 5.5], [2.503, 1.954, 11.677], [9.581, 3.416, 10.128], [2.39, 1.992, 7.05], [0.489, 7.95, 10.414], [2.887, 0.624, 10.931], [7.415, 8.677, 6.023], [9.236, 9.637, 11.712], [8.485, 1.982, 11.824], [3.086, 0.901, 9.34], [9.21, 0.554, 8.156], [8.287, 7.394, 8.398], [8.305, 3.476, 11.193], [6.299, 2.237, 5.765], [8.869, 8.301, 5.379], [2.04, 8.346, 10.649], [10.222, 1.77, 7.686], [7.184, 6.42, 13.496], [6.85, 0.139, 11.494], [6.096, 7.466, 14.057], [7.6, 8.695, 7.665], [8.995, 0.618, 9.715], [2.43, 9.941, 7.29], [8.672, 5.961, 13.145], [1.011, 3.1, 15.75], [4.081, 5.831, 17.982], [6.784, 0.142, 19.674], [6.246, 9.004, 23.61], [5.501, 7.112, 17.478], [4.568, 8.738, 18.46], [2.748, 9.007, 23.612], [6.874, 5.942, 18.255], [1.102, 5.772, 18.171], [5.684, 10.491, 17.884], [3.714, 1.62, 14.797], [4.492, 6.602, 21.608], [5.543, 3.096, 15.349], [2.335, 8.181, 16.753], [4.49, 2.604, 23.184], [9.744, 6.566, 23.569], [0.994, 9.326, 21.799], [2.744, 3.752, 23.621], [6.93, 8.812, 17.421], [6.242, 1.311, 23.555], [3.686, 0.416, 17.339], [2.744, 10.441, 22.078], [0.986, 1.356, 21.599], [6.246, 10.442, 22.082], [4.49, 1.351, 21.598], [3.592, 9.132, 14.918], [9.745, 10.446, 22.085], [9.746, 9.009, 23.616], [1.484, 3.188, 18.68], [4.495, 9.324, 21.793], [7.994, 1.355, 21.602], [4.496, 7.858, 23.188], [0.81, 1.376, 19.512], [7.5, 2.253, 19.631], [0.992, 2.604, 23.189], [10.089, 4.315, 18.526], [6.239, 3.752, 23.612], [2.617, 4.667, 17.571], [8.612, 9.444, 18.722], [7.98, 9.977, 15.594], [7.997, 7.858, 23.189], [1.925, 5.289, 15.736], [6.242, 5.192, 22.088], [2.743, 5.193, 22.094], [2.715, 9.533, 18.291], [9.587, 5.217, 20.026], [0.995, 7.86, 23.194], [9.742, 1.313, 23.559], [9.527, 5.323, 16.776], [2.43, 0.045, 19.947], [1.316, 8.326, 14.708], [9.744, 5.196, 22.095], [7.998, 6.604, 21.607], [2.021, 1.413, 16.131], [2.172, 3.906, 13.82], [7.93, 3.766, 18.035], [7.995, 4.078, 21.802], [7.998, 9.327, 21.796], [8.406, 0.416, 17.411], [2.744, 6.565, 23.565], [9.8, 8.304, 17.758], [2.74, 1.31, 23.55], [0.993, 4.079, 21.807], [6.247, 6.562, 23.559], [3.516, 3.564, 12.453], [1.087, 0.188, 14.893], [4.49, 4.075, 21.796], [7.992, 2.606, 23.189], [9.742, 3.755, 23.621], [7.209, 2.45, 16.181], [9.53, 2.426, 19.38], [0.99, 6.607, 21.611], [9.88, 10.41, 19.925], [1.662, 4.115, 15.048], [5.54, 6.969, 15.493], [3.512, 3.019, 16.621], [4.326, 2.604, 15.594], [6.696, 8.981, 14.274], [0.486, 9.476, 14.778], [8.638, 4.599, 12.269], [9.015, 4.962, 15.572], [6.235, 1.964, 18.012], [4.927, 10.407, 14.085], [5.072, 7.786, 12.805], [7.057, 4.683, 18.709], [8.184, 3.968, 15.326], [9.677, 9.188, 14.891], [0.372, 6.992, 16.509], [6.484, 4.109, 19.808], [6.0, 0.384, 15.915], [2.515, 8.554, 15.421], [1.16, 0.445, 17.697]]}, "structure_after_r2SCAN": {"cell_angstrom": [10.5, 10.5, 29.0], "elements": "Si O O Si O O Si O O O O O O O O O O O Si Si O Si O O O O Si Si O O Si O O Si Si O Si O Si Si O O O O Si Si O O O O O O O Si Si O O O Si Si Si O O Si O O O Si O O O Si O O O O Hf O O O O Hf O O O O Hf O O O O O O Hf O Hf O O Hf O O O O Hf Hf Hf Hf Hf O Hf Hf Hf Hf O Hf Hf Hf O Hf O O O O Hf O Hf O O O O O O O O O O Hf O O Hf O Hf O O O B O O B O B O B O Lu O B O O Lu O O B O", "tags": "00100110100011011001000010011011101100100111100001101101110010010111010111121121111211222212122221221222112121112122112211122111221212221122211211111111111111111111", "positions_angstrom": [[9.808, 4.388, 6.174], [6.827, 3.411, 7.968], [9.517, 7.058, 12.21], [0.954, 9.727, 6.622], [6.502, 7.398, 5.626], [4.817, 6.736, 10.139], [2.913, 4.44, 9.303], [2.878, 5.903, 8.53], [8.485, 7.735, 9.936], [0.759, 0.532, 5.636], [5.803, 4.938, 6.178], [9.678, 7.114, 7.63], [4.592, 5.262, 12.444], [4.4, -0.054, 11.289], [9.866, 4.404, 7.789], [2.974, 8.354, 9.262], [8.234, 1.366, 15.029], [4.779, 7.23, 7.463], [6.358, 0.833, 6.61], [8.48, 0.44, 11.221], [8.28, 4.0, 5.78], [10.03, 7.358, 6.066], [0.396, 3.266, 5.682], [7.738, 0.859, 7.508], [6.854, 3.807, 10.441], [0.888, 8.255, 5.94], [6.811, 3.658, 6.372], [9.611, 8.139, 11.061], [1.92, 9.851, 11.161], [4.859, 0.7, 7.326], [10.472, 3.48, 8.9], [2.798, 7.289, 11.652], [5.361, 2.006, 12.419], [3.263, 0.778, 7.76], [5.843, 3.24, 9.255], [2.854, 4.413, 10.863], [3.914, 7.117, 8.806], [10.159, 9.804, 7.644], [5.638, 1.001, 11.192], [6.037, 6.415, 6.821], [4.265, 3.652, 8.787], [9.545, 5.861, 14.422], [5.697, 1.7, 9.727], [1.531, 3.598, 8.876], [4.344, 6.696, 11.764], [0.844, 1.93, 6.487], [7.196, 6.24, 7.98], [6.655, 10.052, 5.629], [10.175, 5.834, 5.5], [2.62, 1.871, 11.751], [9.547, 3.458, 10.147], [2.39, 1.992, 7.05], [0.539, 7.938, 10.335], [2.925, 0.577, 10.909], [7.415, 8.677, 6.023], [9.338, 9.639, 11.662], [8.464, 1.959, 11.823], [3.013, 0.942, 9.32], [9.21, 0.554, 8.156], [8.287, 7.394, 8.398], [8.261, 3.465, 11.221], [6.299, 2.237, 5.765], [8.869, 8.301, 5.379], [2.082, 8.323, 10.648], [10.222, 1.77, 7.686], [7.257, 6.659, 13.499], [6.93, 0.019, 11.291], [6.102, 7.687, 13.998], [7.6, 8.695, 7.665], [9.068, 0.663, 9.709], [2.43, 9.941, 7.29], [8.654, 6.027, 13.08], [0.842, 3.484, 15.511], [3.812, 6.21, 17.783], [6.532, 0.367, 19.594], [6.088, 9.326, 23.4], [5.306, 7.419, 17.362], [4.265, 9.07, 18.243], [2.59, 9.329, 23.402], [6.626, 6.195, 18.124], [0.831, 6.198, 17.864], [5.448, 10.813, 17.779], [3.606, 2.079, 14.544], [4.334, 6.923, 21.398], [5.477, 3.36, 15.294], [2.007, 8.597, 16.466], [4.333, 2.925, 22.974], [9.586, 6.887, 23.359], [0.836, 9.648, 21.589], [2.586, 4.074, 23.411], [6.663, 9.118, 17.378], [6.084, 1.632, 23.345], [3.476, 0.742, 17.024], [2.587, 10.763, 21.868], [0.829, 1.677, 21.389], [6.088, 10.764, 21.872], [4.332, 1.673, 21.388], [3.512, 9.406, 14.725], [9.588, 10.767, 21.875], [9.588, 9.331, 23.406], [1.278, 3.604, 18.477], [4.337, 9.646, 21.583], [7.837, 1.676, 21.392], [4.338, 8.179, 22.978], [0.651, 1.78, 19.321], [7.337, 2.519, 19.467], [0.834, 2.925, 22.979], [9.86, 4.688, 18.336], [6.081, 4.074, 23.401], [2.349, 5.062, 17.341], [8.302, 9.766, 18.776], [7.989, 10.081, 15.731], [7.839, 8.18, 22.979], [1.737, 5.678, 15.458], [6.085, 5.514, 21.878], [2.585, 5.515, 21.884], [2.464, 9.904, 18.028], [9.391, 5.613, 19.807], [0.837, 8.181, 22.984], [9.584, 1.635, 23.349], [9.182, 5.745, 16.653], [2.258, 0.41, 19.693], [1.247, 8.644, 14.304], [9.586, 5.517, 21.885], [7.84, 6.925, 21.396], [1.824, 1.772, 15.894], [2.07, 4.215, 13.599], [7.725, 4.026, 17.862], [7.837, 4.399, 21.592], [7.841, 9.648, 21.586], [8.041, 0.816, 17.549], [2.587, 6.886, 23.355], [9.275, 8.887, 17.248], [2.582, 1.632, 23.34], [0.836, 4.401, 21.597], [6.09, 6.884, 23.349], [3.537, 3.519, 12.558], [0.943, 0.481, 14.666], [4.332, 4.396, 21.586], [7.835, 2.928, 22.978], [9.584, 4.076, 23.411], [7.14, 2.618, 16.156], [9.371, 2.79, 19.233], [0.832, 6.928, 21.401], [9.734, 10.727, 19.702], [1.503, 4.487, 14.806], [5.471, 7.19, 15.397], [3.323, 3.402, 16.423], [4.211, 2.987, 15.476], [6.65, 9.218, 14.239], [0.376, 9.753, 14.487], [8.514, 4.637, 12.256], [8.89, 5.148, 15.474], [5.951, 2.269, 17.937], [4.921, 10.765, 14.082], [5.113, 7.793, 12.696], [6.838, 4.932, 18.55], [8.134, 4.105, 15.208], [9.589, 9.377, 14.666], [0.068, 7.383, 16.178], [6.309, 4.35, 19.656], [5.964, 0.675, 15.843], [2.365, 8.882, 15.136], [0.95, 0.889, 17.463]]}, "run_times": ["melt and quench of 2 cells with the learned potential PET-MAD, 64 runs (164 atoms): 1,990 to 3,538 s each on 4 vCPUs (AMD EPYC, Intel Xeon).", "r²SCAN relaxation, 128 runs (164 atoms): 103 to 1,039 s each on 16 vCPUs (AMD EPYC, Intel Xeon).", "HSE06 single point, 4 runs (164 atoms): 439 to 869 s each on 16 vCPUs (AMD EPYC, Intel Xeon)."]}